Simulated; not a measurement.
{"formula": "FeNiSi", "space_group": "P6_3/mmc", "property": "relaxed structure and formation energy", "method": {"name": "r²SCAN", "program": "dft", "known_error": "On magnetic metals in our tests, it missed measured formation enthalpies by 0.08 eV per atom and volumes by 2% on average. Its competing phases and elements may have used any of our builds. Put on one zero, their energies agreed within 0.13 meV per atom in nine of ten, but about one magnetic run in fifty ended in another state."}, "notes": ["A learned potential took the relaxation's first steps, and DFT finished it. No distortion of lower symmetry was looked for, except any that an order of spins or orbitals brings, so the crystal may be unstable against one.", "The hull is built from a list of measured and predicted phases of these elements, in the same method. Most of those were relaxed by a learned potential and then loosely by DFT, which in a few left the potential's cell as it was.", "In our tests the cohesive energies of 22 transition metals missed by 0.4 eV per atom on average, and a compound carries its elements' errors in proportion.", "The states at the Fermi level are averaged over about 0.1 eV.", "The formation energy is relative to ferromagnetic bcc Fe, ferromagnetic fcc Ni and diamond Si.", "r²SCAN puts the magnetic metals Cr, Fe and Co too low in energy beside many of their compounds, so one that has been made can seem unstable, most of all where that element is among its competing phases. In our tests, the formation energies of CoSb, Co₂P, Zr₂Co, HfCo₂, FeGe, FeSi and Cr₃Si lay about 0.1 to 0.2 eV per atom above measured ones, but those of Pt's alloys with Cr or Fe (CrPt₃, FePt, FePt₃ and Fe₃Pt) lay about as far below.", "r²SCAN can give a metal moments that are too large, or that the real one lacks, and can choose the wrong order."], "caution": "Some of these results are doubtful; see the notes after them.", "structure": {"cell": {"a": 3.952, "c": 4.952}, "sites": [["Fe", "2a", 0, 0, 0], ["Ni", "2c", "1/3", "2/3", 0.25], ["Si", "2d", "1/3", "2/3", 0.75]], "relaxed_in": "r²SCAN", "before_relaxation": {"source": "a calculated one from the Open Quantum Materials Database", "space_group": "P6_3/mmc", "cell": {"a": 3.937, "c": 4.942}, "sites": [["Fe", "2a", 0, 0, 0], ["Ni", "2c", "1/3", "2/3", 0.25], ["Si", "2d", "1/3", "2/3", 0.75]]}}, "values": {"formation_energy_eV_per_atom": -0.345, "energy_above_hull_meV_per_atom": 41, "cohesive_energy_eV_per_atom": 5.01, "band_gap_eV": 0.0, "states_at_fermi_level_per_eV_per_atom": 0.49, "unenhanced_sommerfeld_coefficient_mJ_per_K2_per_mol_of_atoms": 1.16, "density_g_per_cm3": 7.07, "volume_Å3_per_atom": 11.16, "magnetic_order": "antiferromagnetic", "kind_of_order_is_decided_in_this_method": true, "net_moment_μB_per_formula_unit": 0.0, "dimensions_of_bonding": 3, "is_polar": false, "nearest_neighbours_Å": {"Ni–Si": 2.28, "Fe–Fe": 2.48}, "neighbours": {"Fe": "2 Fe at 2.48 Å, 6 Ni at 2.60 Å and 6 Si at 2.60 Å", "Ni": "5 Si (3 at 2.28 and 2 at 2.48 Å) and 6 Fe at 2.60 Å", "Si": "5 Ni (3 at 2.28 and 2 at 2.48 Å) and 6 Fe at 2.60 Å"}, "shortest_distances_of_other_pairs_Å": {"Ni–Ni": 3.37, "Si–Si": 3.37}, "lowest_mixture_of_other_formulas": [{"formula": "Fe5NiSi2", "space_group": "P-4m2", "share_of_atoms": 0.41, "formation_energy_eV_per_atom": -0.275, "structure_is_by_analogy": true}, {"formula": "Ni2Si", "space_group": "Pnma", "share_of_atoms": 0.385, "formation_energy_eV_per_atom": -0.529, "structure_is_from": "the Materials Project"}, {"formula": "Fe3NiSi4", "space_group": "R3", "share_of_atoms": 0.205, "formation_energy_eV_per_atom": -0.341, "structure_is_by_analogy": true}], "energy_above_that_mixture_meV_per_atom": 41}, "notes_on_the_results": {"notes": ["Another structure of this formula, one from the Materials Project in space group Pnma, lies 9 meV per atom below the crystal. That structure has a formation energy of −0.354 eV per atom and 11.4 Å³ per atom, and is listed with 12 atoms in its primitive cell. On its own mesh of k-points, that structure's gap is zero in r²SCAN. The Materials Project or the COD lists a sample in that space group.", "In its magnetic order, a distortion strains the crystal by up to 1.9% and shifts atoms by up to 0.05 Å, which is averaged out in the structure that is given."]}, "run_times": {"relaxation_and_ground_state": ["The learned potential PET-OMat, first guess at the structure, which DFT may not use (6 atoms): 12 s on 4 vCPUs (AMD EPYC).", "r²SCAN single point, 9 runs (spin-polarised): from 11 s (6 atoms, 180 k-points) to 47 s (6 atoms, 1,690 k-points) on 4 vCPUs, summing to 3.3 min.", "r²SCAN single point (12 atoms, 350 k-points, spin-polarised, light settings): 94 s on 16 vCPUs (AMD EPYC).", "r²SCAN relaxation (6 atoms, 800 k-points, spin-polarised, 5 steps): 30 s on 16 vCPUs (AMD EPYC).", "r²SCAN single point (6 atoms, 567 k-points, light settings): 6 s on 4 vCPUs (Intel Xeon).", "r²SCAN single point, 11 runs (spin-polarised): from 5 s (12 atoms, 350 k-points, light settings) to 70 s (24 atoms, 480 k-points) on 16 vCPUs, summing to 3.2 min.", "r²SCAN relaxation, 7 runs (spin-polarised): from 12 s (6 atoms, 800 k-points, 7 steps) to 31 s (12 atoms, 960 k-points, 4 steps) on 16 vCPUs, summing to 2.1 min.", "r²SCAN single point with band energies (12 atoms, 960 k-points, bands at 290 k-points, spin-polarised): 21 s on 16 vCPUs (AMD EPYC).", "Together these used 2.3 vCPU-hours."]}}